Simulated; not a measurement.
{"formula": "RbSnAs", "space_group": "P6_3mc", "property": "relaxed structure and formation energy", "method": {"name": "r²SCAN+rVV10", "program": "dft"}, "notes": ["A learned potential took the relaxation's first steps, and DFT finished it. No distortion of lower symmetry was looked for, except any that an order of spins or orbitals brings, so the crystal may be unstable against one.", "The values with spin–orbit coupling rest on a further run, with no atom moved. All the others leave it out.", "The hull is built from a list of measured and predicted phases of these elements, in the same method. Most of those were relaxed by a learned potential and then loosely by DFT, which in a few left the potential's cell as it was.", "The formation energy is relative to bcc Rb, grey Sn and grey As.", "Our list of phases has no other structure of this formula, so none was compared."], "caution": "Some of these results are doubtful; see the notes after them.", "values": {"formation_energy_eV_per_atom": -0.49, "energy_above_hull_meV_per_atom": 0, "cohesive_energy_eV_per_atom": 2.94, "band_gap_eV": 0.59, "gap_is_direct": false, "least_direct_gap_eV": 0.62, "density_g_per_cm3": 4.68, "volume_Å3_per_atom": 33.0, "magnetic_order": "none", "formation_energy_with_spin_orbit_eV_per_atom": -0.489, "band_gap_with_spin_orbit_eV": 0.54, "least_direct_gap_with_spin_orbit_eV": 0.59, "dimensions_of_bonding": 3, "is_polar": true, "nearest_neighbours_Å": {"Sn–As": 2.73, "Rb–As": 3.39}, "neighbours": {"Rb": "3 As at 3.39 Å [RbAs₃, with angles of 75°; 1 more As at 4.22 Å]", "Sn": "3 As at 2.73 Å [SnAs₃ trigonal pyramid]", "As": "3 Sn at 2.73 Å and 3 Rb at 3.39 Å [AsSn₃Rb₃ octahedron, angles 75 to 99°]"}, "shortest_distances_of_other_pairs_Å": {"Rb–Sn": 3.78}, "lowest_mixture_of_other_formulas": [{"formula": "Rb6Sn3As5", "space_group": "Pmmn", "share_of_atoms": 0.665, "formation_energy_eV_per_atom": -0.561, "structure_is_by_analogy": true}, {"formula": "RbSn3As3", "space_group": "Pnma", "share_of_atoms": 0.224, "formation_energy_eV_per_atom": -0.33, "structure_is_from": "the Materials Project"}, {"formula": "Rb4Sn23", "space_group": "Pm-3n", "share_of_atoms": 0.112, "formation_energy_eV_per_atom": -0.159, "structure_is_by_analogy": true}], "energy_above_that_mixture_meV_per_atom": -26}, "structure": {"cell": {"a": 4.156, "c": 13.24}, "sites": [["Rb", "2b", "1/3", "2/3", 0], ["Sn", "2a", 0, 0, 0.2203], ["As", "2b", "1/3", "2/3", 0.3186]], "relaxed_in": "r²SCAN+rVV10", "before_relaxation": {"source": "a calculated one, made by putting other elements into a structure from the Materials Project or the Crystallography Open Database and relaxing it with the learned potential PET-OMat", "space_group": "P6_3mc", "cell": {"a": 4.233, "c": 13.496}, "sites": [["Rb", "2b", "1/3", "2/3", 0], ["Sn", "2a", 0, 0, 0.2221], ["As", "2b", "1/3", "2/3", 0.3198]]}}, "notes_on_the_results": {"notes": ["With a gap as narrow as this crystal's, r²SCAN+rVV10 can put the wrong valley lowest, as it does in Ge.", "Through its 3 As, Sn shares corners with 6 Sn (Sn–As–Sn 99°). That count leaves out Rb.", "The strongest bonds, judged by their lengths, form a three-dimensional network only if contacts that aren't among the listed neighbours are counted too, of which the shortest is Rb–Sn at 3.78 Å.", "The relaxed crystal is itself among the listed phases, one built by analogy with a form of KSnAs.", "No moments survive from a start with parallel spins.", "The band gap is indirect, from a point near k = (0.05, 0, 0) to Γ. At their nearest, the two edges' k-points lie 0.09 Å⁻¹ apart. The least direct gap lies at Γ. Here k is in the reciprocal axes of the conventional cell.", "At its size, the gap in r²SCAN+rVV10 is typically 20 to 40% too narrow, by our tests, and can be under half the real one."], "on_the_method": {"known_error": "On compounds with a large volume per atom in our tests, it missed measured formation enthalpies by 0.06 eV per atom and volumes by 1.7% on average. Its competing phases and elements may have used any of our builds. Put on one zero, their energies agreed within 0.13 meV per atom in nine of ten, but about one magnetic run in fifty ended in another state."}}, "run_times": {"relaxation_and_ground_state": ["r²SCAN+rVV10 single point, 3 runs (6 atoms): from 8 s (72 k-points) to 19 s (243 k-points) on 4 vCPUs (Intel Xeon), summing to 41 s.", "r²SCAN+rVV10 relaxation (6 atoms, 147 k-points, 5 steps): 12 s on 4 vCPUs (Intel Xeon).", "r²SCAN+rVV10 single point with band energies, 2 runs (6 atoms, 192 k-points): 7 s (bands at 13 k-points) and 15 s (bands at 78 k-points) on 4 vCPUs (Intel Xeon).", "r²SCAN+rVV10+SOC single point with band energies (6 atoms, 72 k-points, bands at 10 k-points): 19 s on 4 vCPUs (Intel Xeon).", "Together these used 6.3 vCPU-minutes."]}}